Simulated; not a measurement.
{"formula": "Rb2NpSi3O9", "space_group": "P6_3/m", "property": "magnetic ground state among collinear orders", "method": {"name": "r²SCAN", "program": "dft", "known_error": "On compounds of Ce, Yb and the actinides in our tests, it told rightly whether a magnet has a net moment or is an antiferromagnet in 29 of 41, and gave moments to 30 of 43 that have no magnetic order."}, "notes": ["The moments are spins alone, and a site's is that within a sphere whose radius is about 0.4 of its atom's shortest bond.", "The values with spin–orbit coupling rest on a further run, with no atom moved and the spins started along c. All the others leave it out. A small change in an actinide's spin doesn't show that the coupling matters little.", "A partly filled 5f shell has several states in r²SCAN, and a calculation can end in one that is up to 0.1 eV per atom above the lowest, with another gap and another ranking of the magnetic orders.", "The moments on neptunium are the spins alone, without the orbital moment, which opposes the spin and is usually as large or larger. The real moments on neptunium, and their order, may be quite different, or they may vanish.", "r²SCAN puts the filled 5f levels of neptunium too high and the empty ones too low, so the real gap may be much wider than r²SCAN's, as it was by 1.5 to 2 eV in our tests of three dioxides.", "With spin–orbit coupling a gap in r²SCAN is usually too narrow, so it needn't be nearer the real one than the gap without."], "caution": "Some of these results are doubtful; see the notes after them.", "values": {"magnetic_order": "ferromagnetic", "kind_of_order_is_decided_in_this_method": false, "net_moment_μB_per_formula_unit": 3.0, "magnetisation_T": 0.15, "site_moments_μB": {"Np": 2.61}, "with_spin_orbit": {"sizes_of_spin_moments_μB": {"Np": 2.49}, "net_spin_moment_μB_per_formula_unit": 2.87}, "without_it_on_the_same_k_points": {"sizes_of_spin_moments_μB": {"Np": 2.61}, "net_spin_moment_μB_per_formula_unit": 3.0}, "list_of_orders": [{"order": "spins opposed in all of the Np–Np pairs at 5.31 Å and 2/3 at 7.20 Å", "energy_meV_per_magnetic_atom": -619}, {"order": "spins opposed in half of the Np–Np pairs at 5.31 Å and 2/3 at 7.20 Å", "energy_meV_per_magnetic_atom": -619}, {"order": "spins opposed in none of the Np–Np pairs at 5.31 Å and 2/3 at 7.20 Å", "energy_meV_per_magnetic_atom": -619}, {"order": "spins opposed in all of the Np–Np pairs at 5.31 Å and none at 7.20 Å", "energy_meV_per_magnetic_atom": -297}, {"order": "parallel spins", "energy_meV_per_magnetic_atom": 0}]}, "structure": {"cell": {"a": 7.22, "c": 10.528}, "sites": [["Rb", "4f", "1/3", "2/3", 0.0573], ["Np", "2b", 0, 0, 0], ["Si", "6h", 0.3964, 0.1328, 0.25], ["O", "6h", 0.4921, 0.3933, 0.25], ["O", "12i", 0.0292, 0.7605, 0.6206]], "relaxed_in": "r²SCAN", "starting_structure": "a guess, made by putting other elements into another crystal's structure, and relaxing or resizing it with learned potentials"}, "ground_state": {"method": "r²SCAN", "program": "dft", "energy_above_hull_meV_per_atom": 0}, "notes_on_the_results": {"notes": ["By their coarse meshes of k-points, the list's energies can be several meV off.", "The magnetic order is undecided, since the lowest states are too close to rank with confidence. One of them has opposed spins and no net moment, and the values are for another.", "No state is clearly lower than this one, of those found from nine collinear starts. The list's distances and energies, per Np, are from rougher runs with fewer k-points, on the structure relaxed from parallel spins. With the two compared states relaxed and with the full k-points, the best other state lies 0.4 meV per Np lower. That is so slight that parallel spins are shown by convention. The list leaves out further states, from +10.0 up. In the list, the states at −297 and 0 are metals.", "The list's differences are far larger than the final runs', so its states probably have other fillings of the orbitals, and those differences aren't couplings of the spins."]}}